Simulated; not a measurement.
{"material": "amorphous SiO₂/largely crystalline HfO₂ with an oxide layer of 75% Ca and 25% Ti", "family": "dipole layers between amorphous silica and largely crystalline hafnia", "design": {"dopant": "Ti", "codopant": "Ca", "share": 75}, "added_cations_1e14_per_cm2": {"Ca": 5.44, "Ti": 1.81}, "method": "Learned potentials made this structure. NEP89 quenched the two films, and PET-MAD relaxed them, and then, with every mass set to 25 u, melted the middle of the stack at 5000 K, held it at 3200 K for 4.5 ps, cooled it to 1400 K in 9 ps and then to 100 K, and relaxed it. r²SCAN at 500 eV (PAW, Γ point, dipole correction) then relaxed it for up to 12 steps, towards 0.12 eV/Å. Atoms tagged 0 stayed where the potentials put them, and those tagged 2 moved as one body. The undoped stacks' and crystalline oxides' values were calculated beforehand in the DFT code, with the same PAW files. A threshold shift is the vacuum step of a blank, which is the same stack with a layer of HfO₂, less this stack's.", "check_against_measurements": "This method missed its check: for six elements, differences between mean shifts were 0.32 V off, where 0.25 was allowed and predicting no change gives 0.44. That supports a large change's direction, and not its size. The other quantities are unchecked. No measured shift was compared for Ca. Measured with Ti alone, in other stacks: about +0.25 V for 1 nm of its oxide (Maeng et al., Applied Physics Letters 96, 082905, 2010).", "limits": "There is no silicon channel, gate metal or fixed charge, and the layer was put at the interface by hand. The potentials have no explicit long-range electrostatics. PET-MAD's energies favour large dipoles more than r²SCAN's do, so it probably exaggerates differences between layers. The slab's free faces can set its gap. The melt's height is fixed by an assumed volume for each oxide, which the added thickness mostly repeats.", "note": "This is one small glass. Its step scatters from glass to glass by 0.6 to 1.2 V, depending on the layer, so only the mean of many is a prediction. A state's shares are as the DFT code divides it among the atoms, and another division would give other shares.", "zero_of_the_shifts": "The blank only adds HfO₂ to HfO₂, which should shift nothing, yet its vacuum step lies 0.26 ± 0.05 V from that of the stack with no layer, for an unknown cause. So the zero of these shifts is unsure by about that much, and those from the blank were mostly more negative than the measured ones.", "threshold_shift_of_all_cells_V": {"mean": -0.563, "standard_error": 0.072, "cells": 128, "mean_from_the_stack_with_no_layer": -0.298}, "r2SCAN": {"vacuum_step_hafnia_less_silica_eV": -0.462, "slab_gap_eV": 4.169, "highest_filled_state_shares": {"O": 0.96, "Si": 0.0, "Hf": 0.04, "Ca": 0.0, "Ti": 0.0}, "lowest_empty_state_shares": {"O": 0.23, "Si": 0.0, "Hf": 0.05, "Ca": 0.02, "Ti": 0.71}, "threshold_shift_V": -1.097, "largest_force_left_eV_per_angstrom": 0.107, "dopants": {"Ca": {"effective_coordination_number": 4.63, "oxygen_bond_angstrom": 2.367, "share_of_its_oxygens_on_Si": 0.67, "share_of_its_oxygens_on_Hf": 0.38}, "Ti": {"effective_coordination_number": 3.95, "oxygen_bond_angstrom": 1.827, "share_of_its_oxygens_on_Si": 0.12, "share_of_its_oxygens_on_Hf": 0.75}}, "Si_O_Si_bridges": 43, "oxygens_on_one_Si": 11, "O_O_bonds": 0}, "structure_from_the_learned_potentials": {"cell_angstrom": [10.5, 10.5, 29.0], "elements": "O O Si O O O O Si Si O O Si O O O Si O O Si Si Si O O Si O O O Si O O Si Si O O O O O Si Si O O O Si Si O O Si O O Si O O O O O O O O O Si O Si Si O O O O Si Si O O Si O Hf O Hf O Hf Hf O O Hf Hf O O O O Hf O O O O O O O Hf O Hf O Hf O Hf O O Hf O O Hf O O O Hf O Hf O O O O O Hf O O O Hf O O O O Hf Hf O Hf Hf Hf O O O Hf O O O O O Hf Ca O Ti Ca O O O O Ti Ca O Ca Ca O O Ca O O", "tags": "011101000101001110010010000011001100010010101110111010100001101011110111112211121121222211222112111112122111222222221111121112121221121222211222111111111111111111", "positions_angstrom": [[2.293, 9.936, 7.383], [7.926, 0.59, 10.124], [3.817, 7.753, 11.788], [2.776, 5.361, 11.08], [10.026, 10.475, 7.588], [8.911, 5.314, 11.681], [7.614, 9.796, 6.279], [3.198, 8.731, 6.789], [0.568, 2.601, 8.856], [1.515, 2.401, 12.179], [9.346, 1.275, 5.491], [4.237, 0.107, 11.779], [1.461, 1.271, 8.864], [9.196, 4.045, 5.623], [3.905, 1.348, 12.792], [6.22, 6.711, 9.937], [6.896, 6.504, 13.248], [6.15, 9.936, 8.435], [1.002, 10.329, 8.283], [8.499, 10.2, 16.217], [3.392, 6.002, 7.665], [3.493, 7.612, 7.941], [1.129, 2.223, 18.022], [0.441, 7.893, 5.988], [5.853, 1.203, 6.473], [0.282, 7.858, 7.63], [1.754, 5.787, 7.731], [6.083, 5.442, 6.93], [7.346, 7.791, 10.143], [5.526, 0.451, 10.918], [0.398, 6.431, 8.44], [9.341, 2.633, 6.412], [7.098, 3.883, 12.893], [3.625, 2.954, 10.675], [2.081, 8.043, 5.716], [0.166, 2.857, 7.314], [4.703, 9.292, 6.307], [2.961, 4.259, 9.938], [6.062, 10.117, 6.818], [10.09, 9.16, 5.407], [3.336, 3.981, 13.116], [6.029, 2.026, 8.934], [2.451, 5.429, 12.847], [9.2, 10.286, 6.183], [0.83, 9.369, 9.587], [1.497, 3.812, 9.355], [1.635, 9.649, 10.983], [9.614, 5.577, 7.845], [0.477, 0.068, 11.732], [3.125, 2.664, 12.203], [10.111, 2.314, 10.186], [6.267, 6.156, 8.373], [2.236, 8.225, 11.473], [4.55, 5.86, 6.464], [2.949, 0.057, 10.783], [10.116, 6.56, 5.477], [7.469, 5.895, 6.157], [5.995, 3.833, 6.934], [8.076, 2.392, 7.392], [6.433, 0.543, 9.595], [4.418, 9.147, 12.457], [9.087, 5.544, 6.268], [0.125, 1.713, 11.716], [3.85, 4.76, 8.635], [9.725, 7.784, 12.156], [0.845, 5.668, 12.503], [4.751, 7.305, 10.534], [10.194, 6.348, 11.607], [6.465, 2.39, 7.416], [9.388, 2.078, 12.624], [0.186, 6.554, 10.018], [7.331, 5.346, 12.238], [8.979, 0.999, 15.425], [8.14, 0.887, 19.501], [4.72, 0.52, 21.583], [8.212, 1.782, 23.162], [2.586, 3.19, 16.121], [1.187, 6.054, 19.462], [3.053, 3.277, 18.196], [6.458, 2.933, 23.591], [3.643, 6.651, 12.99], [6.162, 8.394, 17.577], [9.958, 4.368, 22.06], [8.181, 2.412, 17.968], [4.72, 5.77, 21.578], [9.965, 0.492, 23.536], [1.209, 0.526, 21.579], [4.714, 7.03, 23.159], [4.356, 7.356, 17.74], [1.22, 7.509, 17.903], [9.968, 8.183, 23.589], [8.216, 8.498, 21.776], [4.717, 8.497, 21.771], [6.545, 9.949, 19.793], [9.01, 5.888, 15.238], [4.713, 1.782, 23.162], [6.43, 1.988, 19.703], [4.611, 6.038, 19.411], [10.065, 9.815, 19.902], [6.379, 3.448, 18.153], [1.281, 4.826, 17.778], [1.21, 1.783, 23.161], [3.015, 1.83, 19.636], [1.209, 3.25, 21.77], [1.212, 7.033, 23.156], [2.923, 9.861, 19.949], [1.29, 10.059, 17.816], [9.934, 3.389, 18.295], [6.469, 0.492, 23.534], [4.712, 3.244, 21.767], [2.962, 5.74, 23.522], [9.965, 9.62, 22.063], [8.208, 5.776, 21.579], [2.961, 4.363, 22.057], [8.21, 3.249, 21.772], [1.204, 5.773, 21.576], [6.372, 6.986, 16.071], [4.628, 4.672, 17.946], [6.46, 4.696, 19.851], [10.028, 8.645, 18.148], [2.892, 4.606, 19.871], [2.962, 8.18, 23.588], [8.732, 10.348, 17.855], [4.806, 0.718, 19.403], [10.107, 4.602, 19.917], [6.463, 5.74, 23.535], [9.631, 9.017, 15.982], [6.462, 8.182, 23.593], [2.897, 8.641, 18.351], [6.468, 9.616, 22.065], [8.22, 0.525, 21.581], [1.187, 0.778, 19.499], [8.104, 6.26, 19.543], [6.461, 4.367, 22.062], [4.786, 2.169, 17.849], [9.96, 2.934, 23.589], [2.962, 0.491, 23.53], [8.214, 7.03, 23.163], [2.961, 2.932, 23.587], [10.345, 3.415, 15.988], [9.934, 7.163, 19.664], [1.215, 8.5, 21.765], [9.959, 5.742, 23.532], [2.966, 9.616, 22.062], [8.471, 3.073, 14.589], [6.306, 7.218, 19.389], [1.369, 4.465, 15.899], [8.574, 7.798, 14.143], [6.799, 4.24, 16.135], [8.392, 4.956, 18.044], [2.086, 5.472, 14.569], [4.604, 9.833, 17.901], [7.785, 5.828, 16.44], [7.903, 2.772, 11.024], [9.925, 1.911, 19.766], [8.977, 9.096, 10.41], [0.732, 1.226, 16.016], [6.478, 5.332, 10.823], [8.214, 7.556, 17.823], [5.23, 5.547, 14.589], [2.907, 7.178, 19.805], [6.991, 9.643, 16.104]]}, "structure_after_r2SCAN": {"cell_angstrom": [10.5, 10.5, 29.0], "elements": "O O Si O O O O Si Si O O Si O O O Si O O Si Si Si O O Si O O O Si O O Si Si O O O O O Si Si O O O Si Si O O Si O O Si O O O O O O O O O Si O Si Si O O O O Si Si O O Si O Hf O Hf O Hf Hf O O Hf Hf O O O O Hf O O O O O O O Hf O Hf O Hf O Hf O O Hf O O Hf O O O Hf O Hf O O O O O Hf O O O Hf O O O O Hf Hf O Hf Hf Hf O O O Hf O O O O O Hf Ca O Ti Ca O O O O Ti Ca O Ca Ca O O Ca O O", "tags": "011101000101001110010010000011001100010010101110111010100001101011110111112211121121222211222112111112122111222222221111121112121221121222211222111111111111111111", "positions_angstrom": [[2.293, 9.936, 7.383], [7.967, 0.569, 10.066], [3.889, 7.753, 11.756], [2.822, 5.368, 11.035], [10.026, 10.475, 7.588], [8.962, 5.287, 11.643], [7.614, 9.796, 6.279], [3.198, 8.731, 6.789], [0.568, 2.601, 8.856], [1.525, 2.383, 12.169], [9.346, 1.275, 5.491], [4.281, 0.1, 11.742], [1.461, 1.271, 8.864], [9.196, 4.045, 5.623], [3.916, 1.334, 12.749], [6.266, 6.699, 9.928], [6.879, 6.47, 13.125], [6.15, 9.936, 8.435], [1.002, 10.329, 8.283], [8.8, 10.06, 15.957], [3.392, 6.002, 7.665], [3.493, 7.612, 7.941], [1.414, 2.072, 17.744], [0.441, 7.893, 5.988], [5.853, 1.203, 6.473], [0.282, 7.858, 7.63], [1.754, 5.787, 7.731], [6.083, 5.442, 6.93], [7.391, 7.781, 10.114], [5.593, 0.47, 10.931], [0.398, 6.431, 8.44], [9.341, 2.633, 6.412], [7.143, 3.838, 12.821], [3.613, 2.922, 10.62], [2.081, 8.043, 5.716], [0.166, 2.857, 7.314], [4.703, 9.292, 6.307], [2.961, 4.246, 9.915], [6.062, 10.117, 6.818], [10.09, 9.16, 5.407], [3.374, 3.966, 13.04], [6.029, 2.026, 8.934], [2.526, 5.444, 12.787], [9.2, 10.286, 6.183], [0.87, 9.349, 9.568], [1.488, 3.818, 9.352], [1.698, 9.626, 10.947], [9.614, 5.577, 7.845], [0.546, 0.048, 11.696], [3.14, 2.645, 12.154], [10.119, 2.296, 10.167], [6.267, 6.156, 8.373], [2.303, 8.213, 11.443], [4.55, 5.86, 6.464], [3.017, 0.028, 10.716], [10.116, 6.56, 5.477], [7.469, 5.895, 6.157], [5.995, 3.833, 6.934], [8.076, 2.392, 7.392], [6.46, 0.542, 9.582], [4.474, 9.15, 12.429], [9.087, 5.544, 6.268], [0.153, 1.677, 11.676], [3.85, 4.76, 8.635], [9.75, 7.775, 12.131], [0.911, 5.658, 12.464], [4.807, 7.309, 10.497], [10.231, 6.336, 11.609], [6.465, 2.39, 7.416], [9.388, 2.002, 12.545], [0.209, 6.555, 10.012], [7.374, 5.301, 12.172], [9.257, 0.882, 15.205], [8.41, 0.75, 19.224], [5.021, 0.366, 21.286], [8.513, 1.628, 22.865], [2.855, 3.09, 15.849], [1.474, 5.923, 19.192], [3.33, 3.125, 17.923], [6.759, 2.779, 23.294], [3.731, 6.641, 12.93], [6.454, 8.263, 17.337], [10.259, 4.213, 21.763], [8.441, 2.268, 17.692], [5.02, 5.615, 21.281], [10.266, 0.337, 23.239], [1.509, 0.371, 21.282], [5.015, 6.875, 22.862], [4.653, 7.205, 17.452], [1.514, 7.35, 17.618], [10.268, 8.028, 23.292], [8.516, 8.344, 21.479], [5.017, 8.342, 21.474], [6.833, 9.783, 19.474], [9.139, 5.718, 14.899], [5.013, 1.628, 22.865], [6.692, 1.829, 19.437], [4.899, 5.89, 19.122], [10.375, 9.67, 19.603], [6.636, 3.284, 17.893], [1.53, 4.668, 17.539], [1.51, 1.628, 22.864], [3.3, 1.685, 19.354], [1.51, 3.095, 21.472], [1.512, 6.878, 22.859], [3.227, 9.712, 19.644], [1.584, 9.916, 17.518], [10.204, 3.231, 18.034], [6.769, 0.337, 23.237], [5.012, 3.089, 21.47], [3.262, 5.586, 23.224], [10.265, 9.465, 21.766], [8.508, 5.621, 21.282], [3.261, 4.208, 21.76], [8.51, 3.094, 21.474], [1.504, 5.619, 21.279], [6.639, 6.847, 15.842], [4.894, 4.525, 17.644], [6.751, 4.545, 19.553], [10.329, 8.498, 17.857], [3.185, 4.461, 19.576], [3.263, 8.025, 23.29], [8.964, 10.179, 17.595], [5.077, 0.561, 19.113], [10.381, 4.472, 19.638], [6.763, 5.586, 23.238], [9.953, 8.903, 15.736], [6.763, 8.027, 23.296], [3.188, 8.485, 18.05], [6.768, 9.461, 21.768], [8.521, 0.37, 21.284], [1.471, 0.624, 19.209], [8.422, 6.104, 19.253], [6.761, 4.212, 21.765], [5.058, 2.008, 17.562], [10.26, 2.779, 23.292], [3.263, 0.336, 23.233], [8.514, 6.875, 22.866], [3.262, 2.777, 23.29], [10.566, 3.278, 15.771], [10.23, 7.031, 19.38], [1.515, 8.345, 21.468], [10.259, 5.587, 23.234], [3.266, 9.461, 21.765], [8.618, 2.977, 14.484], [6.603, 7.057, 19.095], [1.583, 4.327, 15.695], [8.493, 7.765, 14.08], [7.015, 4.088, 15.921], [8.72, 4.806, 17.756], [2.226, 5.51, 14.497], [4.9, 9.689, 17.597], [8.025, 5.671, 16.196], [7.926, 2.749, 10.972], [10.203, 1.761, 19.483], [9.021, 9.07, 10.399], [1.006, 1.059, 15.751], [6.539, 5.289, 10.746], [8.51, 7.401, 17.536], [5.348, 5.395, 14.541], [3.206, 7.038, 19.514], [7.327, 9.428, 15.744]]}, "run_times": ["melt and quench of 2 cells with the learned potential PET-MAD, 64 runs (162 atoms): 3,599 to 6,695 s each on 4 vCPUs (AMD EPYC, Intel Xeon).", "r²SCAN relaxation, 128 runs (162 atoms): 122 to 796 s each on 16 vCPUs (AMD EPYC, Intel Xeon).", "HSE06 single point, 4 runs (162 atoms): 448 to 781 s each on 16 vCPUs (AMD EPYC, Intel Xeon)."]}